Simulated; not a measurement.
{"material": "Ruddlesden–Popper Ba₄Hf₃O₁₀, as a (001) film at +2% biaxial strain", "wanted": "its permittivity, soft modes and gap, as a capacitor's dielectric", "series": ["Ruddlesden–Popper Baₙ₊₁HfₙO₃ₙ₊₁, as a (001) film at +2% biaxial strain: n changes", "Ruddlesden–Popper A₄Hf₃O₁₀, as a (001) film at +2% biaxial strain: A changes", "Ruddlesden–Popper Ba₄M₃O₁₀, as a (001) film at +2% biaxial strain: M changes", "Ruddlesden–Popper Ba₄Hf₃O₁₀, as a (001) film under biaxial strain: the strain changes"], "method": "Plane-wave PAW DFT in VASP 6.6.1 (a patched build, r10), at 0 K and without spin, in a neutral periodic cell, Ba₈Hf₆O₂₀. It has a cutoff of 600 eV, mostly the GW potentials, a correction for Pulay stress, and 16 k-points, moved a quarter of a step off Γ. The learned potential PET-MAD searched for distortions from 33 shaken starts, and PBEsol relaxed its lowest minimum. Each functional relaxed the atoms and the lattice itself, and went on downhill wherever a vibration at Γ was unstable, alone or with a strain, whose stiffness was taken from the learned potential. So only distortions with this cell's period were tried. The film is a bulk cell with no surfaces, which can stretch and shear out of its plane. Its strain is counted from the stress-free cell's lattice in the same functional, made tetragonal at its own volume, and is positive in tension. Force constants are by central differences: along all 99 directions in PBEsol, and along the soft and polar ones (28 in r²SCAN+rVV10 and 26 in the LDA) in the others, with PBEsol's between the rest. Optical permittivities and Born charges are by perturbation theory, which VASP doesn't have for meta-GGAs. So each permittivity that is labelled r²SCAN+rVV10 has that functional's structure and forces, but PBEsol's optical part and Born charges on that structure. For fields of 1 MV/cm, the atoms are relaxed at fixed strain under the field's forces on their zero-field Born charges, with the symmetry that the field leaves. Gaps are on a finer mesh through Γ. A hybrid's is for the r²SCAN+rVV10 structure, as PBEsol's gap there plus the hybrid's change from it on a coarse mesh. The dielectric-dependent hybrid is PBE0 with its share of exact exchange set to 1 over PBEsol's mean optical permittivity there.", "definitions": "Permittivities are relative and at fixed strain, for one domain with classical ions at 0 K, and have no part from moving walls, hopping defects or carriers. a, b and c are the conventional axes of the ideal Ruddlesden–Popper structure, as this cell deforms them. Where it shears them, values along a, b and c are along the three perpendicular directions that lie nearest to them. A mean is a third of the trace. A numerical range is for every force constant being 0.1 eV/Å² stiffer or softer, and a permittivity is given as over a value where a direction that carries a dipole is too flat to resolve. The permittivity between two fields is the change in electric displacement over the change in field, each applied to the relaxed cell. An axis's soft mode is the lowest transverse vibration that gives at least a tenth of the ions' permittivity along it, or else the one that gives most. Where several give about a tenth, a slight change in the forces can change which that is. Even with no strain, a film's plane can split equal vibrations, and so their share. A negative frequency is an imaginary one. A polar distortion is one that allows a polarisation which the ions on their ideal sites wouldn't, and may be only a dopant's off-centring. Shifts are from the nearest ideal sites, less the anions' mean shift. Their polarisation has no part from the electrons, and includes that of the atoms that move around a dopant or vacancy, which isn't ferroelectricity. Space groups hold within 0.012 Å, and coordinations are Hoppe's effective ones. A cell's framework is the bonds of the cations on Hf's sites, up to 1.3 times each one's mean length. The cell counts as its phase while it keeps most of the ideal framework's bonds, gains few others, and keeps roughly its shape, so it may be tilted, distorted, or rebuilt around a dopant.", "known_errors": ["Against measurements, where the first method is judged by marks that were set beforehand. In these checks alone, a cell with any polar distortion counts as having a 1/ε of 0, since none of the measured crystals is ferroelectric.", "1/ε of zirconates, hafnates, scandates and like perovskites at room temperature, in r²SCAN+rVV10, PBEsol and the LDA: 22 values are off by a mean 10%, 13% and 11%, or with signs −2.5%, −8% and −2.3% (mark 20%). That passes.", "1/ε between undoped oxides or their axes, in r²SCAN+rVV10, PBEsol and the LDA: 20 changes are off by 23%, 24% and 26% of their mean size (mark 50%); the sign is right in 20, 20 and 20 of 20 (mark 80%). That passes. Scored again afterwards, with each polar cell's own permittivity: 20 changes are off by 24%, 26% and 26% of their mean size; the sign is right in 20, 19 and 20 of 20.", "Anatase's soft mode under strain, with no measurement on strained rutile, in r²SCAN+rVV10, PBEsol and the LDA: 3 changes are off by 113%, 121% and 62% of their mean size (mark 50%); the sign is right in 3, 3 and 3 of 3 (mark 100%). That misses.", "The permittivity in a field has no check against measurements for such oxides.", "Undoped oxides' soft modes at room temperature, in r²SCAN+rVV10, PBEsol and the LDA: 11 values are off by a mean 17%, 27% and 15%, or with signs −14%, −27% and −9% (mark 15%). That misses.", "Lattice constants from rutile to RuO₂, IrO₂ and SnO₂, in r²SCAN+rVV10, PBEsol and the LDA: 6 changes are off by 10%, 17% and 16% of their mean size (mark 20%); the sign is right in 6, 6 and 6 of 6 (mark 100%). That passes.", "Undoped oxides' lattice constants at room temperature, in r²SCAN+rVV10, PBEsol and the LDA: 12 values are off by a mean 0.2%, 0.3% and 1.2%, or with signs −0.2%, −0.3% and −1.2% (mark 0.5%). That passes.", "Undoped oxides' optical permittivity, which for the first method is PBEsol's on its structure, in r²SCAN+rVV10, PBEsol and the LDA: 7 values are off by a mean 15%, 16% and 15%, or with signs 15%, 16% and 15% (mark 10%). That misses.", "Undoped oxides' gaps, mostly optical ones, in HSE06, the dielectric-dependent hybrid, r²SCAN+rVV10, PBEsol and the LDA: 18 values are off by a mean 8%, 6%, 29%, 42% and 40%, or with signs −2.6%, 3.0%, −29%, −42% and −40% (mark 10%); 11 changes are off by 38%, 20%, 38%, 48% and 43% of their mean size (mark 50%); the sign is right in 10, 11, 10, 9 and 10 of 11 (mark 80%). That passes.", "A ferroelectric cell's permittivity is that of one frozen domain. So a dopant or strain that makes it more polar can lower it here, and yet raise it at room temperature, by bringing the Curie point nearer. No such permittivity has a check against measurements.", "A finer k-mesh moved a soft mode's force constant by up to 0.1 eV/Å² in rutile, anatase and SrTiO₃, which is about 3% of a permittivity of 100, and 30% of one of 1,000. Equivalent axes can differ by as much. Four cases were repeated whole on finer meshes, which moved their gaps by under 1%.", "In the first 63 repeats in Quantum ESPRESSO, with other potentials, PBEsol's 1/ε differed by a median 3%. Soft crystals differed more: KTaO₃'s permittivity was about 330 here and 2,500 there, and BaO's 109 and 75.", "The learned potential slightly favours polar forms. Of the first 135 cells that were searched again from another seed, two ended lower, by 1 and 4 meV per formula unit. "], "static_permittivity_normal_to_the_film": {"r²SCAN+rVV10": 20.8, "PBEsol": 23.2, "LDA": 22.2}, "static_permittivity_along_a_b_c": {"r²SCAN+rVV10": [52.7, 52.7, 20.8], "PBEsol": [74.8, 74.8, 23.2], "LDA": [69.5, 69.5, 22.2]}, "mean_static_permittivity": {"r²SCAN+rVV10": 42.1, "PBEsol": 57.6, "LDA": 53.7}, "principal_static_permittivities": {"r²SCAN+rVV10": [20.8, 52.7, 52.7], "PBEsol": [23.2, 67.1, 82.4], "LDA": [22.2, 59.0, 79.9]}, "optical_permittivity_along_a_b_c": {"PBEsol on the r²SCAN+rVV10 structure": [4.55, 4.55, 4.61], "PBEsol": [4.55, 4.55, 4.62], "LDA": [4.57, 4.57, 4.63]}, "normal to the film": {"static_permittivity's_numerical_range": {"r²SCAN+rVV10": [20.6, 21.1], "PBEsol": [22.8, 23.7], "LDA": [21.8, 22.5]}, "permittivity_between_fields_of_±1_MV_per_cm": {"r²SCAN+rVV10": 20.8, "PBEsol": 23.3, "LDA": 22.2}, "polarisation_gained_in_each_field_uC_per_cm2": {"r²SCAN+rVV10": [1.75, 1.75], "PBEsol": [1.97, 1.97], "LDA": [1.88, 1.88]}, "energy_stored_in_each_field_J_per_cm3": {"r²SCAN+rVV10": [0.88, 0.88], "PBEsol": [0.99, 0.99], "LDA": [0.94, 0.94]}}, "soft_mode_along_a_b_c_per_cm": {"r²SCAN+rVV10": [98, 98, 118], "PBEsol": [78, 78, 109], "LDA": [79, 79, 113]}, "its_share_of_the_ions'_permittivity": {"r²SCAN+rVV10": [0.53, 0.53, 0.14], "PBEsol": [0.4, 0.4, 0.24], "LDA": [0.44, 0.44, 0.19]}, "the_cell's_lowest_and_highest_optical_vibration_per_cm": {"PBEsol": [37, 773]}, "gap_eV": {"r²SCAN+rVV10": 3.97, "PBEsol": 3.4, "LDA": 3.39, "HSE06": 5.0, "dielectric-dependent hybrid": 5.45}, "dielectric-dependent_hybrid's_share_of_exact_exchange": 0.219, "space_group": {"r²SCAN+rVV10": "I4/mmm", "PBEsol": "Cmce", "LDA": "Cmce"}, "a_b_c_A": {"r²SCAN+rVV10": [4.246, 4.246, 29.726], "PBEsol": [4.241, 4.241, 29.592], "LDA": [4.208, 4.208, 29.345]}, "angles_deg": {"r²SCAN+rVV10": [90.0, 90.0, 90.0], "PBEsol": [90.0, 90.0, 90.0], "LDA": [90.0, 90.0, 90.0]}, "volume_per_formula_unit_A3": {"r²SCAN+rVV10": 267.89, "PBEsol": 266.1, "LDA": 259.78}, "mean_polar_shift_of_Hf_along_a_b_c_A": {"r²SCAN+rVV10": [0.0, 0.0, 0.0], "PBEsol": [0.0, 0.0, 0.0], "LDA": [0.0, 0.0, 0.0]}, "mean_angle_at_the_anions_that_join_octahedra_deg": {"r²SCAN+rVV10": 179.2, "PBEsol": 176.6, "LDA": 175.5}, "saddles_that_it_left": {"PBEsol": ["I4/mmm, with a vibration of 41i per cm, for a gain of 1.34 meV per formula unit"]}, "as_a_film": {"normal_along_a_b_c": [0.0, 0.0, 1.0], "mean_stress_in_the_plane_GPa": {"r²SCAN+rVV10": 6.1, "PBEsol": 5.8, "LDA": 6.3}, "energy_over_the_stress-free_cell_meV_per_formula_unit": {"r²SCAN+rVV10": 206.5, "PBEsol": 197.5, "LDA": 208.7}}, "what_explains_them_in_r²SCAN+rVV10": {"by_element": {"Ba": {"mean_bond_A": 2.919, "shortest_bond_A": 2.613, "coordination": 10.2, "largest_shift_A": 0.04, "mean_PBEsol_born_charge_along_a_b_c_e": [2.64, 2.64, 2.89]}, "Hf": {"mean_bond_A": 2.103, "shortest_bond_A": 2.055, "coordination": 6.0, "largest_shift_A": 0.04, "mean_PBEsol_born_charge_along_a_b_c_e": [5.68, 5.68, 5.68]}, "O": {"largest_shift_A": 0.04, "mean_PBEsol_born_charge_along_a_b_c_e": [-2.76, -2.76, -2.86]}}, "framework's_bonds": {"ideal": 36, "lost": 0, "new": 0}, "valence_edge": {"over_the_mean_potential_at_the_oxygen_cores_eV": 121.64, "elements'_shares": {"O": 0.99}}, "conduction_edge": {"over_the_mean_potential_at_the_oxygen_cores_eV": 125.61, "elements'_shares": {"Hf": 0.88, "Ba": 0.08}}}, "changes": {"from": "Ruddlesden–Popper Ba₄Hf₃O₁₀, as a (001) film at 0% biaxial strain", "1000 over the static permittivity normal to the film": {"r²SCAN+rVV10": 4.8, "PBEsol": 5.2, "LDA": 6.1, "methods_agree_on_the_sign": "yes"}, "1000 over the mean static permittivity": {"r²SCAN+rVV10": -10.2, "PBEsol": -9.7, "LDA": -9.3, "methods_agree_on_the_sign": "yes"}, "the permittivity between fields of ±1 MV/cm normal to the film": {"r²SCAN+rVV10": -2.3, "PBEsol": -3.1, "LDA": -3.5, "methods_agree_on_the_sign": "yes"}, "the gap, in eV": {"r²SCAN+rVV10": -0.2, "PBEsol": -0.16, "LDA": -0.15, "HSE06": -0.19, "dielectric-dependent hybrid": -0.19, "methods_agree_on_the_sign": "yes"}}, "r²SCAN+rVV10_structure": {"cell_A": [[4.246, 4.246, 0.0], [4.246, -4.246, 0.0], [-2.123, -2.123, -14.863]], "fractional_positions": {"Ba": "0.2032 0.5000 0.4065; 0.0688 0.5000 0.1375; 0.7032 0.0000 0.4065; 0.2968 0.0000 0.5935; 0.5688 0.0000 0.1375; 0.4312 0.0000 0.8625; 0.7968 0.5000 0.5935; 0.9312 0.5000 0.8625", "Hf": "0.3603 0.5000 0.7206; 0.1397 0.0000 0.2794; 0.8603 0.0000 0.7206; 0.0000 0.0000 0.0000; 0.6397 0.5000 0.2794; 0.5000 0.5000 0.0000", "O": "0.1113 0.2500 0.7225; 0.1113 0.7500 0.7225; 0.2912 0.5000 0.5823; 0.4306 0.5000 0.8611; 0.3887 0.2500 0.2775; 0.6113 0.2500 0.7225; 0.2088 0.0000 0.4177; 0.7912 0.0000 0.5823; 0.0694 0.0000 0.1389; 0.9306 0.0000 0.8611; 0.2500 0.2500 0.0000; 0.3887 0.7500 0.2775; 0.6113 0.7500 0.7225; 0.2500 0.7500 0.0000; 0.8887 0.7500 0.2775; 0.8887 0.2500 0.2775; 0.7088 0.5000 0.4177; 0.5694 0.5000 0.1389; 0.7500 0.7500 0.0000; 0.7500 0.2500 0.0000"}}, "notes_on_the_results": {"doubts": ["The functionals end in different space groups, which adds to their differences."]}, "run_times": ["a search with the learned potential PET-MAD, 2 runs (34 atoms): 85 to 170 s each on 16 vCPUs (AMD EPYC, Intel Xeon).", "PBEsol relaxation in VASP, 5 runs (34 atoms): 231 to 614 s each on 32 vCPUs (AMD EPYC, Intel Xeon).", "PBEsol forces on displaced atoms in VASP, 8 runs (34 atoms): 815 to 2,954 s each on 32 vCPUs (AMD EPYC, Intel Xeon).", "r²SCAN+rVV10 relaxation in VASP, 3 runs (34 atoms): 1,586 to 2,381 s each on 32 vCPUs (AMD EPYC, Intel Xeon).", "PBEsol permittivity and Born charges by perturbation theory in VASP, 3 runs (34 atoms): 2,538 to 2,855 s each on 32 vCPUs (AMD EPYC, Intel Xeon).", "r²SCAN+rVV10 forces on displaced atoms in VASP, 10 runs (34 atoms): 870 to 1,965 s each on 32 vCPUs (AMD EPYC, Intel Xeon).", "r²SCAN+rVV10 relaxation under constant forces in VASP (34 atoms): 1,395 s on 32 vCPUs (Intel Xeon).", "r²SCAN+rVV10 levels on a fine mesh in VASP (34 atoms): 394 s on 32 vCPUs (Intel Xeon).", "PBEsol relaxation under constant forces in VASP (34 atoms): 405 s on 32 vCPUs (AMD EPYC).", "PBEsol levels on a fine mesh in VASP, 3 runs (34 atoms): 191 to 340 s each on 32 vCPUs (AMD EPYC).", "LDA relaxation in VASP, 2 runs (34 atoms): 629 to 738 s each on 32 vCPUs (Intel Xeon).", "LDA forces on displaced atoms in VASP, 5 runs (34 atoms): 318 to 1,215 s each on 32 vCPUs (AMD EPYC, Intel Xeon).", "LDA permittivity and Born charges by perturbation theory in VASP (34 atoms): 2,377 s on 32 vCPUs (AMD EPYC).", "LDA relaxation under constant forces in VASP (34 atoms): 239 s on 32 vCPUs (Intel Xeon).", "LDA levels on a fine mesh in VASP (34 atoms): 274 s on 32 vCPUs (AMD EPYC).", "HSE06 single point in VASP, 2 runs (34 atoms): 1,474 to 2,206 s each on 32 vCPUs (AMD EPYC, Intel Xeon).", "dielectric-dependent hybrid single point in VASP (34 atoms): 2,006 s on 32 vCPUs (Intel Xeon)."]}